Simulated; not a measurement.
{"formula": "MgCdSe2", "space_group": "Cm", "property": "Seebeck coefficient against doping and temperature", "of": {"carriers": "holes"}, "method": {"name": "Boltzmann equation at a constant relaxation time, on HSE06's bands with spin–orbit coupling, as our own script fitted them to its levels and r²SCAN's", "program": "The DFT code and BoltzTraP2 26.3.1", "known_error": "In our only tests with gaps over 1 eV in r²SCAN, on three oxides and TiCoSb, whose gaps reach 2.2 eV, it fell short of all 14 measured coefficients, typically by a third."}, "notes": ["BoltzTraP2 interpolated the bands from 175 k-points that symmetry leaves distinct, and misses further points near the edges by about 1 meV.", "Each mass is that of one parabolic band with as many holes and the same conductivity or Seebeck coefficient.", "The values without an axis are for grains of all orientations side by side. In so low a symmetry the axes are the conductivity's principal ones, which are found anew at each doping and temperature.", "While one sign of carrier conducts, the coefficient depends on how the relaxation time changes with energy, and not on its length. The second set of values has scattering in proportion to the density of states, which in doped crystals missed measurements by more, nearly always falling short, and sometimes had the wrong sign.", "The highest power factor is sought among the dopings of 10¹⁷ to 10²¹ per cm³ that give the coefficient the carriers' own sign, and leave the Fermi level within 0.5 eV of the gap.", "Doping only moves the Fermi level in the static crystal's bands, which is crude at 10²¹ per cm³. Phonon drag and polarons are left out, and whether the crystal can be so doped or so heated isn't calculated.", "The remaining notes are on the crystal's structure and ground state.", "The gap in r²SCAN+rVV10 is typically 20 to 30% too narrow, by our tests."], "values": {"net_doping_per_cm3": [1e+18, 1e+19, 1e+20, 1e+21], "seebeck_coefficient_microvolt_per_K": {"300 K": [528, 335, 168, 50], "600 K": [642, 444, 254, 97], "900 K": [702, 504, 309, 136]}, "seebeck_coefficient_with_scattering_by_density_of_states_microvolt_per_K": {"300 K": [424, 236, 104, 17], "600 K": [557, 361, 182, 45], "900 K": [624, 426, 235, 75]}, "seebeck_coefficient_by_axis_microvolt_per_K": {"best conducting": {"300 K": [512, 320, 158, 57], "600 K": [631, 434, 245, 109], "900 K": [715, 517, 322, 150]}, "second": {"300 K": [530, 338, 172, 47], "600 K": [650, 453, 263, 91], "900 K": [692, 494, 299, 128]}, "third": {"300 K": [558, 362, 179, 44], "600 K": [646, 448, 254, 85], "900 K": [696, 497, 301, 123]}}, "conductivity_over_relaxation_time_1e18_per_ohm_m_s": {"300 K": [0.025, 0.24, 2.3, 20], "600 K": [0.022, 0.22, 2.1, 19], "900 K": [0.02, 0.2, 2.0, 17]}, "conductivity_over_relaxation_time_by_axis_1e18_per_ohm_m_s": {"best conducting": {"300 K": [0.032, 0.31, 2.7, 23], "600 K": [0.026, 0.25, 2.4, 22], "900 K": [0.023, 0.23, 2.3, 22]}, "second": {"300 K": [0.026, 0.25, 2.4, 22], "600 K": [0.024, 0.24, 2.4, 20], "900 K": [0.022, 0.22, 2.2, 18]}, "third": {"300 K": [0.016, 0.16, 1.7, 15], "600 K": [0.016, 0.16, 1.6, 13], "900 K": [0.015, 0.15, 1.4, 12]}}, "fermi_level_below_the_valence_band_top_eV": {"300 K": [-0.09, -0.02, 0.05, 0.22], "600 K": [-0.24, -0.12, 0.01, 0.21], "900 K": [-0.43, -0.25, -0.06, 0.18]}, "conductivity_mass_in_electron_masses": {"300 K": [1.1, 1.2, 1.2, 1.4], "600 K": [1.3, 1.3, 1.3, 1.5], "900 K": [1.4, 1.4, 1.4, 1.6]}, "seebeck_mass_in_electron_masses": {"300 K": [1.3, 1.4, 1.6, 1.7], "600 K": [1.6, 1.6, 1.6, 1.7], "900 K": [1.7, 1.7, 1.7, 1.8]}, "highest_power_factor_over_relaxation_time_1e10_W_per_m_K2_s": {"300 K": 7.0, "600 K": 19, "900 K": 32}, "doping_at_that_power_factor_per_cm3": {"300 K": 2e+20, "600 K": 5e+20, "900 K": 9e+20}, "seebeck_coefficient_at_that_power_factor_microvolt_per_K": {"300 K": 119, "600 K": 139, "900 K": 146}, "gap_of_these_bands_eV": 2.4}, "structure": {"cell": {"a": 15.682, "b": 4.265, "c": 7.363, "beta": 117.87}, "sites": [["Mg", "2a", 0, 0, 0], ["Mg", "2a", 0.2528, 0, 0.5879], ["Cd", "2a", 0.5027, 0, 0.5003], ["Cd", "2a", 0.7496, 0, 0.081], ["Se", "2a", 0.0674, 0, 0.392], ["Se", "2a", 0.3123, 0, 0.3175], ["Se", "2a", 0.5588, 0, 0.899], ["Se", "2a", 0.814, 0, 0.8071]], "relaxed_in": "r²SCAN+rVV10", "starting_structure": "a calculated one from the Alexandria database"}, "ground_state": {"method": "r²SCAN+rVV10", "program": "dft", "energy_above_hull_meV_per_atom": 12, "magnetic_order": "none"}, "notes_on_the_results": {"notes": ["The bands are r²SCAN's, corrected by a fit to HSE06's own levels at 38 k-points. Near the edges the fit misses a point that is left out of it by about 2 meV, on average.", "The bands have a gap of 2.40 eV, against a gap of 2.00 eV in r²SCAN with spin–orbit coupling.", "Within 0.3 eV of their top, the valence bands have maxima at Γ (one valley) and at Γ (one valley, 0.05 eV lower)."]}, "run_times": {"this_property": ["r²SCAN single point, 2 runs (8 atoms): 11 s (48 k-points) and 26 s (200 k-points) on 4 vCPUs (AMD EPYC).", "r²SCAN single point with band energies, 2 runs (8 atoms, 48 k-points): 12 s (bands at 5 k-points) and 23 s (bands at 91 k-points) on 4 vCPUs (AMD EPYC).", "r²SCAN+SOC single point with band energies, 5 runs (8 atoms, 48 k-points): from 10 s (bands at 7 k-points) to 55 s (bands at 58 k-points) on 16 vCPUs, summing to 2.1 min.", "Gaussian-process model of a hybrid's correction to the bands, 3 runs: 2 s each on 4 vCPUs (AMD EPYC), summing to 6 s.", "HSE06+SOC single point with band energies, 2 runs (8 atoms, 16 k-points, light settings): 77 s (bands at 13 k-points) and 3.0 min (bands at 18 k-points) on 16 vCPUs.", "BoltzTraP2, band interpolation and Boltzmann transport (8 atoms, 14 bands, 175 irreducible k-points): 26 s on 4 vCPUs (AMD EPYC).", "BoltzTraP2, band interpolation and search for valleys (8 atoms, 14 bands, 175 irreducible k-points): 16 s on 4 vCPUs (AMD EPYC).", "Together these used 1.8 vCPU-hours."]}}